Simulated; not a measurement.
{"material": "amorphous Zr₀.₇P₀.₃O₁.₃₁N₀.₅₆ on monolayer WSe₂", "family": "amorphous insulators on monolayer channels", "design": {"channel": "WSe2", "host": "Zr", "guest": "P", "share": 0.3, "nitrogen": 0.3}, "what": "one periodic stack of amorphous Zr₀.₇P₀.₃O₁.₃₁N₀.₅₆ and monolayer WSe₂, with two interfaces", "formula": "W12Zr30H8N25O59P13Se24", "method": "A stack is periodic, with one perfect trigonal prismatic sheet of 12 formula units between the two faces of a film of the insulator. The film was melted and quenched alone by the learned potential PET-MAD, with every mass set to 25 u, and four hydrogens on each face, which extra anions balance (two H₂O in an oxide). Restraints kept it within 21 Å, the anions apart, and each hydrogen on an anion near its face. That potential, with D3's dispersion, laid the sheet on the film and set the stack's height. Then r²SCAN+rVV10 relaxed its atoms for up to about eight steps at Γ, and r²SCAN at one other k-point lined up the sheet and the film's middle by the potentials at their atoms. The insulator's edges are medians over 6 cells of the glass alone, which PET-MAD quenched and r²SCAN relaxed. They are from PBE0 with 1/ε∞ of exact exchange, in one snapshot of PET-MAD's zero-point and 300 K vibrations. The sheet is cut from the 2H crystal, as r²SCAN+rVV10 relaxes that. Its edges are the free sheet's in HSE06, each moved as spin–orbit coupling moves r²SCAN's. The code is our DFT code, but for the crystal, the spin–orbit shifts and the glass's ε∞, which are VASP's. VASP is version 6.6.1, in our patched build r9 for the channel, and its unpatched build for the permittivity. Stacks and cells of the glass are tested by their structures, with limits of our own, and those that fail are left out of the means. A stack fails if its film flew apart in the melt, if its film is polarised, if it holds a molecule of N₂, or if it partly crystallised. A cell of the glass fails for either of the last two reasons, and also counts as partly crystallised if neighbouring cations' bond-order vectors q₆ overlap by over 0.5 on average. One with a bond between two anions is also run in r²SCAN on 2×2×2 k-points, and fails unless it has a gap of at least 0.5 eV there. Any that fail several tests are counted under only one. The method's own check against measurements was made without these tests. A film counts as polarised if its ions' formal charges, such as −2 for O, add up to a dipole of over 15 e Å, or if its potential varies by over 1 eV with depth. That potential is r²SCAN's at the atoms, less the bulk glass's, averaged over each of six layers 3 Å deep, and without the part that the two surfaces share in the median of this design's films. In 2 of the 6 cells of the glass that count, the conduction edge passes over a different number of empty levels in the snapshot than at rest, so its shift with the vibrations is partly a change of level. In 1 of the 6 stacks that count, a cation is bonded to only a few of the film's anions, all on one side, and so may be reduced.", "check_against_measurements": {"summary": "This method failed its check, against 20 barriers for holes by photoemission on MoS₂ and WS₂ of one or more layers. A change of insulator was 1.31 eV off (root mean square), where 0.5 was allowed and predicting no change gives 1.28. The values were 1.0 eV off, and the worst, one each of TiO₂ and ZnO, 2.5 eV. Three changes of channel on silica were 0.95 eV off, against 0.57. Six conduction edges by internal photoemission were from 0.4 eV too low to 1.4 eV too high. These figures are from before hydrogen was tethered to the anions in the melt. The channel's gap, which the barrier for electrons subtracts, is unchecked, as are the density, the permittivity and the bonds.", "properties": {}}, "caveats": ["A stack has a gap if r²SCAN gives it over 0.3 eV at its one k-point. The others are averaged in, and the mean is unsound if they are the majority.", "By our own rule, a cell is partly crystallised if its cations' strongest Bragg peak is over half a perfect crystal's. Glassy ones have 0.15 to 0.4 of it, and some lie between.", "The hybrid's gaps of these glasses can miss those of real films by about 2 eV either way. Silica's is 9.9 eV against a measured 8.9 (Afanas'ev and Stesmans, 2000).", "The quick quench leaves defects in some films, such as molecules of water, or silicon with under four anions."], "caution": "Some of these results are doubtful; see the notes after them.", "this_stack": {"electron_barrier_ev": 0.553, "hole_barrier_ev": 2.166, "r2scan_gap_at_one_k_point_ev": 2.032}, "mean_of_all_stacks": {"electron_barrier_ev": 0.935, "hole_barrier_ev": 1.784, "percent_with_a_gap": 83.333}, "stacks_in_the_mean": "6 of 16", "partly_crystallised": false, "strongest_bragg_peak_of_the_cations": 0.197, "closest_pair_across_without_hydrogen": {"atoms": "Se–O", "angstrom": 3.1}, "hydrogens_on_no_anion": 0, "oxygens_with_two_or_more_hydrogens": 1, "quench_ps": 15.0, "structure_from_learned_potential": {"lattice_angstrom": [[11.424, 0.0, 0.0], [-5.712, 9.894, 0.0], [0.0, 0.0, 26.088]], "sites_fractional": [["W", 0.1618, 0.6734, 0.0635], ["Se", 0.8302, 0.3416, 0.9997], ["Se", 0.8287, 0.34, 0.1272], ["W", 0.3288, 0.0077, 0.0634], ["Se", 0.9958, 0.6742, 0.9999], ["Se", 0.9961, 0.674, 0.1278], ["W", 0.1622, 0.1741, 0.064], ["Se", 0.8292, 0.8402, 0.0], ["Se", 0.8296, 0.8411, 0.1277], ["W", 0.3289, 0.5073, 0.0637], ["Se", 0.9967, 0.1745, 0.9998], ["Se", 0.9961, 0.1747, 0.1278], ["W", 0.4952, 0.8401, 0.0637], ["Se", 0.163, 0.5073, 0.9996], ["Se", 0.1623, 0.5076, 0.1275], ["W", 0.4953, 0.3415, 0.0632], ["Se", 0.1623, 0.0076, 0.9999], ["Se", 0.1631, 0.0075, 0.1276], ["W", 0.6626, 0.6745, 0.0641], ["Se", 0.3279, 0.3404, 0.9999], ["Se", 0.3293, 0.341, 0.1275], ["W", 0.831, 0.0078, 0.0636], ["Se", 0.4958, 0.6743, 0.0004], ["Se", 0.4953, 0.6741, 0.1277], ["W", 0.663, 0.1753, 0.063], ["Se", 0.3292, 0.8404, 0.9999], ["Se", 0.3284, 0.8406, 0.1268], ["W", 0.8301, 0.5077, 0.0639], ["Se", 0.4956, 0.1746, 0.9994], ["Se", 0.4958, 0.1755, 0.1261], ["W", 0.9959, 0.8408, 0.0639], ["Se", 0.6635, 0.5083, 0.0003], ["Se", 0.6622, 0.507, 0.1275], ["W", 0.9963, 0.3409, 0.0636], ["Se", 0.6629, 0.0069, 0.0001], ["Se", 0.6637, 0.0081, 0.1261], ["O", 0.9626, 0.504, 0.7296], ["Zr", 0.4371, 0.4039, 0.3408], ["O", 0.9817, 0.7627, 0.7745], ["O", 0.5799, 0.0588, 0.3874], ["O", 0.7568, 0.0701, 0.4497], ["O", 0.1141, 0.2726, 0.6511], ["N", 0.0363, 0.5487, 0.8267], ["Zr", 0.7444, 0.643, 0.3713], ["P", 0.2571, 0.1672, 0.4354], ["P", 0.9804, 0.2589, 0.6287], ["O", 0.2191, 0.8074, 0.8331], ["Zr", 0.8997, 0.8889, 0.6894], ["P", 0.9298, 0.4323, 0.7825], ["O", 0.8561, 0.4461, 0.2497], ["N", 0.079, 0.3218, 0.5127], ["Zr", 0.5734, 0.3653, 0.4498], ["N", 0.3953, 0.2475, 0.401], ["O", 0.4951, 0.1789, 0.3176], ["O", 0.1971, 0.2981, 0.8114], ["O", 0.2901, 0.6248, 0.8344], ["Zr", 0.0984, 0.3792, 0.362], ["O", 0.9719, 0.9125, 0.6121], ["O", 0.4919, 0.0266, 0.22], ["O", 0.9697, 0.374, 0.4356], ["Zr", 0.6952, 0.3416, 0.3061], ["Zr", 0.4276, 0.0094, 0.4475], ["O", 0.5927, 0.4494, 0.2778], ["Zr", 0.1733, 0.5896, 0.5948], ["O", 0.2288, 0.0936, 0.7955], ["O", 0.205, 0.6917, 0.756], ["O", 0.392, 0.3005, 0.6138], ["N", 0.7259, 0.9356, 0.3734], ["O", 0.8468, 0.3167, 0.5192], ["N", 0.9789, 0.6955, 0.4759], ["O", 0.9645, 0.3196, 0.7816], ["O", 0.5769, 0.2096, 0.7091], ["O", 0.7897, 0.7659, 0.3119], ["P", 0.593, 0.6018, 0.7258], ["N", 0.4305, 0.7906, 0.3293], ["P", 0.9733, 0.4941, 0.2881], ["O", 0.4669, 0.9726, 0.519], ["Zr", 0.3091, 0.4183, 0.5159], ["Zr", 0.2947, 0.0944, 0.3313], ["O", 0.8224, 0.7607, 0.5258], ["O", 0.1768, 0.1956, 0.553], ["P", 0.2768, 0.2432, 0.7803], ["Zr", 0.4632, 0.0594, 0.6621], ["P", 0.8405, 0.7092, 0.4744], ["O", 0.2932, 0.9359, 0.3864], ["Zr", 0.233, 0.7678, 0.3306], ["O", 0.745, 0.8842, 0.6454], ["O", 0.556, 0.9657, 0.643], ["O", 0.0503, 0.7458, 0.3721], ["O", 0.9884, 0.1828, 0.3724], ["O", 0.2983, 0.2485, 0.2986], ["Zr", 0.8093, 0.9037, 0.5714], ["O", 0.5479, 0.1815, 0.5841], ["O", 0.087, 0.6402, 0.2783], ["O", 0.2188, 0.7934, 0.474], ["Zr", 0.3811, 0.501, 0.8306], ["N", 0.5593, 0.6273, 0.3649], ["O", 0.2118, 0.5051, 0.7004], ["O", 0.5881, 0.2046, 0.4728], ["Zr", 0.1022, 0.8315, 0.6325], ["N", 0.2932, 0.4428, 0.3674], ["O", 0.7103, 0.1839, 0.2931], ["Zr", 0.1788, 0.9106, 0.7629], ["O", 0.7365, 0.7364, 0.7293], ["N", 0.9308, 0.1438, 0.5839], ["N", 0.2854, 0.94, 0.2849], ["Zr", 0.334, 0.4026, 0.6566], ["N", 0.6371, 0.4892, 0.7323], ["Zr", 0.0513, 0.2436, 0.7308], ["O", 0.3399, 0.9595, 0.721], ["O", 0.9134, 0.7039, 0.669], ["O", 0.4901, 0.1365, 0.8269], ["O", 0.399, 0.7448, 0.6999], ["O", 0.2883, 0.0095, 0.6123], ["O", 0.9605, 0.0507, 0.5018], ["O", 0.2203, 0.2698, 0.4564], ["N", 0.7845, 0.4055, 0.7968], ["Zr", 0.0027, 0.5687, 0.409], ["N", 0.8815, 0.8191, 0.4277], ["Zr", 0.109, 0.8823, 0.4296], ["O", 0.2871, 0.4774, 0.5875], ["O", 0.0425, 0.4061, 0.2896], ["N", 0.1698, 0.6909, 0.6601], ["Zr", 0.9127, 0.0297, 0.4171], ["N", 0.7258, 0.5661, 0.4542], ["Zr", 0.8533, 0.605, 0.7347], ["N", 0.1794, 0.5981, 0.3843], ["Zr", 0.524, 0.017, 0.2943], ["N", 0.2797, 0.0713, 0.4777], ["N", 0.134, 0.0608, 0.3977], ["O", 0.5142, 0.6054, 0.7736], ["P", 0.6421, 0.976, 0.4116], ["O", 0.6585, 0.9435, 0.2601], ["N", 0.0853, 0.5456, 0.5075], ["N", 0.2609, 0.2733, 0.7227], ["O", 0.9553, 0.051, 0.7348], ["P", 0.2467, 0.6539, 0.7024], ["O", 0.3881, 0.598, 0.4799], ["Zr", 0.3625, 0.1648, 0.5618], ["Zr", 0.4957, 0.7998, 0.5204], ["O", 0.1051, 0.9408, 0.6984], ["Zr", 0.6362, 0.8027, 0.3154], ["N", 0.512, 0.5898, 0.6741], ["O", 0.6016, 0.7436, 0.5678], ["O", 0.4522, 0.3582, 0.5089], ["O", 0.6333, 0.4255, 0.3707], ["O", 0.3741, 0.7372, 0.5835], ["O", 0.8928, 0.218, 0.6762], ["P", 0.0977, 0.6944, 0.5097], ["N", 0.1078, 0.7298, 0.5673], ["P", 0.0379, 0.1764, 0.5374], ["N", 0.8936, 0.471, 0.3439], ["Zr", 0.6591, 0.1387, 0.5358], ["O", 0.6832, 0.976, 0.5414], ["N", 0.5108, 0.8527, 0.4395], ["P", 0.9885, 0.3855, 0.4952], ["O", 0.0093, 0.3963, 0.6082], ["Zr", 0.3899, 0.6457, 0.3948], ["P", 0.1938, 0.6698, 0.8165], ["Zr", 0.5947, 0.3153, 0.7691], ["O", 0.4239, 0.327, 0.802], ["Zr", 0.5337, 0.7765, 0.6397], ["N", 0.4653, 0.5169, 0.8918], ["H", 0.5646, 0.0327, 0.1992], ["H", 0.7416, 0.0287, 0.2563], ["H", 0.5888, 0.4655, 0.2417], ["H", 0.278, 0.9399, 0.246], ["H", 0.5293, 0.5273, 0.9201], ["H", 0.4862, 0.0507, 0.8231], ["H", 0.9842, 0.5797, 0.8489], ["H", 0.4003, 0.1179, 0.8365]]}, "structure_after_r2scan": {"lattice_angstrom": [[11.424, 0.0, 0.0], [-5.712, 9.894, 0.0], [0.0, 0.0, 26.088]], "sites_fractional": [["W", 0.1615, 0.6872, 0.0615], ["Se", 0.8292, 0.3549, 0.9973], ["Se", 0.8284, 0.3534, 0.1257], ["W", 0.3288, 0.0209, 0.0618], ["Se", 0.995, 0.6874, 0.9977], ["Se", 0.9955, 0.6871, 0.1261], ["W", 0.1622, 0.1878, 0.062], ["Se", 0.8286, 0.8537, 0.9977], ["Se", 0.8289, 0.8545, 0.1261], ["W", 0.3288, 0.521, 0.0618], ["Se", 0.9961, 0.1876, 0.9975], ["Se", 0.9955, 0.1878, 0.1258], ["W", 0.4942, 0.8537, 0.0619], ["Se", 0.1622, 0.5206, 0.9975], ["Se", 0.1614, 0.5206, 0.1257], ["W", 0.4944, 0.3543, 0.0613], ["Se", 0.1617, 0.0207, 0.998], ["Se", 0.1622, 0.0206, 0.126], ["W", 0.6618, 0.6885, 0.0621], ["Se", 0.3277, 0.3542, 0.9975], ["Se", 0.3289, 0.3546, 0.1259], ["W", 0.8301, 0.021, 0.0615], ["Se", 0.4949, 0.6882, 0.998], ["Se", 0.4948, 0.6877, 0.1262], ["W", 0.662, 0.189, 0.0611], ["Se", 0.3285, 0.8541, 0.9976], ["Se", 0.3268, 0.853, 0.1256], ["W", 0.8294, 0.5206, 0.062], ["Se", 0.4945, 0.1877, 0.9972], ["Se", 0.4953, 0.1892, 0.1253], ["W", 0.9949, 0.8535, 0.062], ["Se", 0.6629, 0.5216, 0.9984], ["Se", 0.6616, 0.5206, 0.1257], ["W", 0.9949, 0.3538, 0.0615], ["Se", 0.6619, 0.0206, 0.9978], ["Se", 0.6635, 0.022, 0.1244], ["O", 0.9673, 0.5151, 0.727], ["Zr", 0.4472, 0.3923, 0.3407], ["O", 0.9748, 0.7738, 0.7717], ["O", 0.5888, 0.0583, 0.3902], ["O", 0.7686, 0.0642, 0.45], ["O", 0.111, 0.269, 0.6553], ["N", 0.0358, 0.5584, 0.8236], ["Zr", 0.747, 0.6393, 0.3754], ["P", 0.257, 0.1541, 0.4363], ["P", 0.9772, 0.2519, 0.631], ["O", 0.2226, 0.8134, 0.8216], ["Zr", 0.8954, 0.886, 0.6896], ["P", 0.932, 0.4411, 0.7793], ["O", 0.8578, 0.4405, 0.2483], ["N", 0.0636, 0.3036, 0.5099], ["Zr", 0.5718, 0.3556, 0.454], ["N", 0.3997, 0.2381, 0.4034], ["O", 0.4981, 0.1701, 0.3192], ["O", 0.2049, 0.3107, 0.8202], ["O", 0.2886, 0.6357, 0.8457], ["Zr", 0.1168, 0.3745, 0.3507], ["O", 0.9679, 0.9133, 0.6125], ["O", 0.4863, 0.0213, 0.2201], ["O", 0.9299, 0.3701, 0.4466], ["Zr", 0.701, 0.332, 0.3061], ["Zr", 0.435, 0.0056, 0.4495], ["O", 0.5916, 0.4309, 0.2766], ["Zr", 0.1726, 0.587, 0.601], ["O", 0.2254, 0.1063, 0.7968], ["O", 0.2197, 0.6507, 0.7573], ["O", 0.3854, 0.2963, 0.6177], ["N", 0.7346, 0.9348, 0.3728], ["O", 0.8354, 0.298, 0.5328], ["N", 0.9713, 0.6697, 0.4758], ["O", 0.9694, 0.3299, 0.7797], ["O", 0.5694, 0.2081, 0.7061], ["O", 0.7993, 0.7637, 0.3157], ["P", 0.5865, 0.6049, 0.7262], ["N", 0.4364, 0.7869, 0.3313], ["P", 0.979, 0.4846, 0.2841], ["O", 0.4614, 0.9594, 0.5214], ["Zr", 0.2964, 0.4089, 0.5134], ["Zr", 0.2962, 0.0829, 0.3326], ["O", 0.8309, 0.7496, 0.5297], ["O", 0.1719, 0.1895, 0.5535], ["P", 0.2796, 0.2585, 0.7854], ["Zr", 0.4539, 0.0503, 0.6619], ["P", 0.8398, 0.6962, 0.4774], ["O", 0.2978, 0.9244, 0.3886], ["Zr", 0.2358, 0.759, 0.3318], ["O", 0.7434, 0.8843, 0.6447], ["O", 0.5624, 0.979, 0.6309], ["O", 0.054, 0.7323, 0.3735], ["O", 0.0005, 0.1933, 0.3788], ["O", 0.2996, 0.2375, 0.3011], ["Zr", 0.8072, 0.895, 0.5695], ["O", 0.5339, 0.178, 0.5887], ["O", 0.0909, 0.6331, 0.2779], ["O", 0.2115, 0.7706, 0.4756], ["Zr", 0.3849, 0.5155, 0.8351], ["N", 0.5647, 0.6225, 0.3646], ["O", 0.2394, 0.5434, 0.6771], ["O", 0.5864, 0.1968, 0.4799], ["Zr", 0.0961, 0.8323, 0.6305], ["N", 0.3082, 0.4391, 0.3647], ["O", 0.7125, 0.1734, 0.2911], ["Zr", 0.1722, 0.9259, 0.7629], ["O", 0.7296, 0.7379, 0.7302], ["N", 0.9293, 0.1372, 0.5867], ["N", 0.2857, 0.9279, 0.2864], ["Zr", 0.3305, 0.4069, 0.6563], ["N", 0.6299, 0.4914, 0.7318], ["Zr", 0.04, 0.2309, 0.7334], ["O", 0.3365, 0.9658, 0.7254], ["O", 0.9082, 0.7064, 0.6695], ["O", 0.4968, 0.135, 0.824], ["O", 0.4174, 0.7817, 0.7005], ["O", 0.283, 0.0069, 0.6139], ["O", 0.955, 0.0354, 0.5055], ["O", 0.2163, 0.2544, 0.4562], ["N", 0.7842, 0.4126, 0.7915], ["Zr", 0.0019, 0.5485, 0.4059], ["N", 0.8857, 0.8101, 0.4316], ["Zr", 0.1095, 0.866, 0.4321], ["O", 0.2802, 0.4643, 0.5848], ["O", 0.052, 0.4001, 0.2797], ["N", 0.1795, 0.7205, 0.6644], ["Zr", 0.9205, 0.0278, 0.4177], ["N", 0.7143, 0.5598, 0.4575], ["Zr", 0.8475, 0.6071, 0.7353], ["N", 0.1802, 0.5759, 0.3815], ["Zr", 0.5255, 0.0087, 0.2927], ["N", 0.2784, 0.059, 0.479], ["N", 0.1368, 0.0471, 0.3977], ["O", 0.5042, 0.6082, 0.7728], ["P", 0.6517, 0.9741, 0.4124], ["O", 0.6527, 0.929, 0.2582], ["N", 0.0806, 0.5288, 0.5179], ["N", 0.2578, 0.293, 0.7283], ["O", 0.9495, 0.0408, 0.7402], ["P", 0.2664, 0.6818, 0.6999], ["O", 0.3836, 0.5908, 0.4783], ["Zr", 0.3557, 0.1648, 0.564], ["Zr", 0.4925, 0.789, 0.5194], ["O", 0.1035, 0.9489, 0.6961], ["Zr", 0.6462, 0.7989, 0.3152], ["N", 0.5092, 0.5963, 0.6737], ["O", 0.6005, 0.7352, 0.5674], ["O", 0.4442, 0.3493, 0.5101], ["O", 0.6449, 0.4211, 0.372], ["O", 0.3722, 0.7273, 0.5849], ["O", 0.8865, 0.2058, 0.6783], ["P", 0.0904, 0.6756, 0.5122], ["N", 0.1035, 0.7243, 0.5687], ["P", 0.0309, 0.1662, 0.5388], ["N", 0.9037, 0.4497, 0.3408], ["Zr", 0.6457, 0.1212, 0.5474], ["O", 0.6809, 0.9649, 0.5398], ["N", 0.5205, 0.8504, 0.4404], ["P", 0.9699, 0.3714, 0.503], ["O", 0.0071, 0.3907, 0.6127], ["Zr", 0.397, 0.6402, 0.3939], ["P", 0.1982, 0.6713, 0.8155], ["Zr", 0.5897, 0.315, 0.7664], ["O", 0.4292, 0.3347, 0.8041], ["Zr", 0.5376, 0.7807, 0.6378], ["N", 0.4877, 0.5399, 0.8916], ["H", 0.5585, 0.038, 0.1966], ["H", 0.7352, 0.0079, 0.247], ["H", 0.5742, 0.4334, 0.2405], ["H", 0.2727, 0.9261, 0.2477], ["H", 0.5628, 0.553, 0.9157], ["H", 0.4739, 0.0433, 0.8157], ["H", 0.9864, 0.59, 0.8471], ["H", 0.4238, 0.1297, 0.8445]]}, "definitions": "The barrier for holes is the channel's valence edge less the insulator's, and that for electrons is the insulator's conduction edge less the channel's. By our own rule, the glass's valence edge passes over one filled level for every 20 anions, which in oxides usually puts it 0.2 to 0.7 eV under the highest, and with nitrogen can put it further. Its conduction edge passes over up to as many empty levels that are spread over fewer than ten atoms.", "notes_on_the_results": {"caveats": ["The barriers rest on the dipoles of the film's faces, which the potential and the assumed amount of hydrogen set, and the standard errors leave that out. The potential feels no long-range field, and nothing keeps a film unpolarised. So a stack's barriers are for the film's middle, between faces whose own can differ by up to 1 eV in the stacks that count. An insulator that is grown on a sheet may meet it quite differently, and its screening of the sheet's gap isn't included."]}, "run_times": ["r²SCAN and HSE06 on the channel in our DFT code, 2 runs (3 to 12 atoms): 24 to 45 s each on 16 vCPUs (AMD EPYC, Intel Xeon).", "melt, quench and vibrations of the glass with PET-MAD, 6 runs (106 atoms): 2,125 to 3,042 s each on 4 vCPUs (AMD EPYC).", "r²SCAN relaxation of the glass in our DFT code, 6 runs (106 atoms): 198 to 1,381 s each on 16 vCPUs (AMD EPYC, Intel Xeon).", "levels of the glass in our DFT code, once with HSE06 and twice with dielectric-dependent PBE0, 6 runs (106 atoms): 187 to 373 s each on 16 vCPUs (AMD EPYC).", "melt and quench of the film with PET-MAD, 16 runs (135 atoms): 894 to 3,313 s each on 4 vCPUs (AMD EPYC, Intel Xeon).", "relaxation of the sheet on the film with PET-MAD and D3, 16 runs (171 atoms): 545 to 846 s each on 4 vCPUs (AMD EPYC).", "r²SCAN+rVV10 relaxation of the stack in our DFT code, 16 runs (171 atoms): 83 to 213 s each on 16 vCPUs (AMD EPYC, Intel Xeon)."]}